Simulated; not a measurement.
{"property": "adsorption energy beyond DFT", "adsorbate": "EtSH", "adsorbate_name": "ethanethiol", "adsorbate_formula": "C2H6S", "surface": "Mo(110), with half a layer of O in threefold hollows (2×1)", "series": ["Adsorption of H2S and the thiols, RSH, on Mo(110), with half a layer of O in threefold hollows (2×1), changing the group R", "Adsorption of ethyl compounds, EtX, on Mo(110), with half a layer of O in threefold hollows (2×1), changing the head group X", "Adsorption of EtSH on metals with adsorbed O, changing the metal, with its usual cover of O", "Adsorption of EtSH on the metals, nitrides and oxides that meet in selective deposition, changing the surface"], "definition": "The energy of the slab with one adsorbate, less those of the relaxed clean slab and the free adsorbate, so that a negative one means binding. It has no zero-point, thermal or spin–orbit term.", "slab": "The slab was cut from the bulk crystal, with 4 atomic layers. The lowest 2 are held at the bulk's places. Its cell has 64 Mo and 8 O, and one adsorbate on one side, which is 0.89 per nm².", "structures": "A value beyond DFT is from single points on r²SCAN+rVV10's lattice and structures, and not at its own minimum. The structure with the adsorbate is the lowest found in which it stays whole, from poses that learned potentials proposed. Its S is bonded to 2 Mo of the surface.", "methods": {"RPA": "Exact exchange and the RPA's correlation on PBEsol's orbitals, with PAW, cutoffs of 570 eV for the orbitals and 200 eV for the response, and the DFT code's own corrections for that cutoff and for the mesh. It takes the whole slab, without spin, in a cell 24 Å high, with a shifted 2×2 mesh, and the free adsorbate in a box. The slab has Fermi–Dirac smearing of 0.1 eV.", "the functionals": "Plane-wave PAW DFT, with a dipole correction and Gaussian smearing of 0.2 eV, extrapolated to none. r²SCAN+rVV10 relaxed the slabs at a cutoff of 570 eV with a Γ-centred 3×3 mesh. rev-vdW-DF2 and vdW-DF2 each relaxed the lowest structure and its references again, with no search of its own (so a looser form may be lower in it) and with the slab scaled to its own lattice, at 510 eV (570 for vdW-DF2). The free adsorbate is in a box, at Γ with 0.01 eV of smearing, relaxed from a conformer that the learned potential OrbMol chose. The DFT code's cutoffs are the middle of a smooth edge, and its single points have its search for lower electronic states. The slab's runs have no spin."}, "known_errors": {"beyond DFT": "This sort of face and adsorbate is unchecked against measurements. Against 16 measured energies of NH₃ and small organic molecules on Cu, Ag, Au and Pt, RPA erred by 0.12 eV (18%) on average, and missed our marks for changes between like cases; r²SCAN+rVV10 erred by 0.22 eV (31%) in the same cases. In tests of convergence alone, a finer mesh or a higher response cutoff moved the RPA by 0.01 eV (1%) on average.", "the functionals": "This sort of face wasn't checked against measurements. On others r²SCAN+rVV10 mostly bound small adsorbates too strongly, with mean errors of 23% for atoms, radicals and CO on bare metals, 31% for other molecules there and 41% on bare conducting compounds. Against the RPA on its own structures, on Cu, Ru, Mo and TiN, r²SCAN+rVV10 bound molecules more strongly by 0.42 eV on average (44%, in 38 cases), and atoms and radicals by 0.45 eV (12%, in 17). rev-vdW-DF2 did so by 21% and 13%. In 70 random cases, two searches that were at least as thorough as this one differed by over 0.05 eV in five (by up to 1.2 eV, or about 50%), and in a sixth only one of them found a minimum with the molecule whole. So a lower structure is missed in a few per cent or more. In 25 cases, 1.3 to 2 times the area moved the energy by 0.02 eV on average (1%), and 0.19 at most. On ten metallic faces two more held layers moved CO's and O's energies by 0.06 eV on average (2%), and by 0.13 at most."}, "notes": ["The pattern of O is borrowed from W(110).", "In r²SCAN+rVV10 the search also met a lower product of a reaction, so the whole adsorbate is at best metastable."], "adsorption_energy_eV": {"RPA": -0.96, "r²SCAN+rVV10": -1.23, "rev-vdW-DF2": -1.11, "vdW-DF2": -0.79}, "agreement": "All the methods agree on the sign.", "structure": {"about": "In Å, from the slab's nearest atom, with z along the outward normal.", "cell_ang": [[10.891, 0.0, 0.0], [-3.63, 10.268, 0.0], [0.0, 0.0, 29.0]], "adsorbate": ["C -3.03 -1.72 2.89", "C -1.68 -1.99 2.26", "S -1.74 -3.32 1.01", "H -2.93 -0.94 3.65", "H -3.76 -1.39 2.15", "H -3.43 -2.61 3.37", "H -1.28 -1.13 1.72", "H -0.93 -2.31 2.98", "H -1.97 -4.38 1.83"], "nearest_atoms_of_the_slab": ["O 0.00 0.00 0.00", "Mo -0.49 -3.42 -1.09", "Mo -3.13 -3.46 -1.03", "O -4.64 -2.53 0.01", "O -3.71 -5.20 0.02", "Mo -1.44 -0.79 -1.22", "O 1.01 -2.52 0.03", "O -5.47 0.02 0.00", "Mo -4.05 -0.92 -1.13", "Mo -2.25 -6.07 -1.13", "O -2.75 -7.70 -0.01"]}, "run_times": ["the RPA on PBEsol's orbitals, in the DFT code, 2 runs (72 to 81 atoms): 219 to 240 s each on one H200.", "the RPA on PBEsol's orbitals, for the free adsorbate, in the DFT code (9 atoms): 20 s on one H200."]}